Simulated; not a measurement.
{"formula": "Sr3O2(AsO4)", "space_group": "Cmc2_1", "property": "refractive index and optical absorption", "method": {"name": "r²SCAN by independent particles, moved to HSE06's gap, without excitons, local fields, phonons or spin–orbit coupling", "program": "dft", "known_error": "We have no test on magnets, and in our tests on 54 other crystals with direct gaps over 1.2 eV, it missed the refractive index measured below the gap by 3% on average."}, "notes": ["The onsets share the error of HSE06's gap. We have no test on such magnets, and in our tests on 44 magnetic insulators of 3d metals HSE06 missed the measured gap by 0.7 eV on average.", "The remaining notes are on the crystal's structure and ground state.", "Where the moments lie on non-metals, the gap in r²SCAN can be far narrower than a hybrid functional's.", "r²SCAN can choose the wrong magnetic order, or give one to a crystal that really has none."], "caution": "Some of these results are doubtful; see the notes after them.", "structure": {"cell": {"a": 9.915, "b": 12.426, "c": 5.418}, "sites": [["Sr", "4a", 0, 0.1035, 0], ["Sr", "8b", 0.1947, 0.3915, 0.0338], ["As", "4a", 0, 0.3057, 0.5755], ["O", "4a", 0, 0.2945, 0.2637], ["O", "4a", 0, 0.4353, 0.6765], ["O", "8b", 0.1375, 0.2453, 0.7011], ["O", "8b", 0.1619, 0.009, 0.2688]], "relaxed_in": "r²SCAN", "starting_structure": "a calculated one from the Alexandria database"}, "values": {"refractive_index_at_long_wavelengths": 1.88, "electronic_permittivity": 3.54, "refractive_index_at_589_nm": 2.27, "refractive_index_at_589_nm_by_polarisation": {"along a": 1.74, "along b": 1.72, "along c": 3.08}, "birefringence_at_long_wavelengths": 0.508, "birefringence_at_589_nm": 1.365, "abbe_number": null, "onset_of_direct_absorption_at_1_per_μm_eV": 2.35, "onset_above_band_gap_eV": 0.0, "onset_of_direct_absorption_at_10_per_μm_eV": 2.37, "direct_absorption_at_589_nm_per_μm": 0, "efficiency_of_an_ideal_solar_cell_0.5_μm_thick_by_direct_absorption_percent": 13.9}, "ground_state": {"method": "r²SCAN", "program": "dft", "energy_above_hull_meV_per_atom": 83, "magnetic_order": "antiferromagnetic"}, "notes_on_the_results": {"notes": ["Every transition is moved up by 0.92 eV, which makes the least direct gap 2.35 eV, as in HSE06. That is also its band gap, to within 0.02 eV.", "The transition across r²SCAN's least direct gap is forbidden or nearly so: its Kane energy 2|p|²/m is under 0.01 eV. The first transition at that point whose mean Kane energy is 1 eV or more lies 0.07 eV higher. But absorption is strong just above that gap, so the transition across the least direct gap doesn't describe the edge.", "Some polarisation reaches 1 per μm at 2.35 eV, and each has done so by 3.37 eV. But they don't all reach it at once until 4.43 eV. By axis, it is first reached at 2.56 eV along a, 2.94 eV along b and 2.35 eV along c.", "Up to 9 eV, the mean ε₂, smoothed by 0.1 eV, has peaks of 6.3 at 2.5 eV and 3.2 at 8.4 eV.", "The mean index doesn't rise from 656 nm to 486, where it is 2.11 and 1.94, so it has no Abbe number.", "Sunlight (AM1.5G) offers 8.3 mA/cm² above the band gap of 2.34 eV, of which a film 500 nm thick on a mirror, with no reflection at its front, absorbs 7.4. With only the radiative loss of a perfect absorber with that gap, a film's efficiency would be 13.9%.", "In a magnet one shift for all transitions is crude, and those within an ion's own shell, which colour many such crystals, are missing. Its magnetic order, with its orbitals, has less symmetry than the given structure, and so adds to any difference between polarisations. Domains, or warmth, would average that part out. Local fields, which are strong in a molecule or a molecular ion, would lower the index most along its bonds, and can halve the birefringence.", "The order of its spins splits polarisations that the given structure makes alike, so the spread of the onsets is unsure, and the birefringence may owe something to that order.", "The remaining notes are on the crystal's structure and ground state.", "In its magnetic order, a distortion strains the crystal by up to 0.4% and shifts atoms by up to 0.08 Å, which is averaged out in the structure that is given."]}, "run_times": {"this_property": ["HSE06 single point with band energies (40 atoms, 12 k-points, bands at 8 k-points, spin-polarised): 1.9 min on 32 vCPUs (AMD EPYC).", "r²SCAN single point with independent-particle optics (40 atoms, 64 k-points, 357 bands, k·p interpolation between the k-points, spin-polarised): 7.4 min on 16 vCPUs (AMD EPYC).", "r²SCAN single point with independent-particle optics (40 atoms, 64 k-points, 1 k-point for the optics, 113 empty bands, spin-polarised): 3.4 min on 16 vCPUs (AMD EPYC).", "Together these used 3.9 vCPU-hours."]}}